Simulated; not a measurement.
{"formula": "ScAl3C3", "space_group": "P6_3/mmc", "property": "Seebeck coefficient against doping and temperature", "of": {"carriers": "electrons"}, "method": {"name": "Boltzmann equation at a constant relaxation time, on r²SCAN's bands with spin–orbit coupling", "program": "The DFT code and BoltzTraP2 26.3.1", "known_error": "In our tests on 18 doped crystals with gaps under 1 eV in r²SCAN, it missed 76 measured coefficients by 24 μV/K in the median, and nine in ten by under 100. Our checks add no k-points between the lines that a note describes, so a value can occasionally be off by several times what they show, above all where many bands cross near an edge, as in a supercell."}, "notes": ["Each mass is that of one parabolic band with as many electrons and the same conductivity or Seebeck coefficient. Those are of the electrons alone, and count the undoped crystal's own among them.", "The values without an axis are for grains of all orientations side by side.", "While one sign of carrier conducts, the coefficient depends on how the relaxation time changes with energy, and not on its length. The second set of values has scattering in proportion to the density of states, which in doped crystals missed measurements by more, nearly always falling short, and sometimes had the wrong sign.", "The highest power factor is sought among the dopings of 10¹⁷ to 10²¹ per cm³ that give the coefficient the carriers' own sign, and leave the Fermi level within 0.5 eV of the gap.", "Doping only moves the Fermi level in the static crystal's bands, which is crude at 10²¹ per cm³. Phonon drag and polarons are left out, and whether the crystal can be so doped or so heated isn't calculated.", "The remaining notes are on the crystal's structure and ground state.", "In an intermetallic compound, boride, carbide or silicide of a transition metal, the gap in r²SCAN can be too wide as well as too narrow."], "caution": "Some of these results are doubtful; see the notes after them.", "values": {"net_doping_per_cm3": [1e+18, 1e+19, 1e+20, 1e+21], "seebeck_coefficient_microvolt_per_K": {"300 K": [-501, -312, -135, -39], "600 K": [-98, -325, -214, -74], "900 K": [-58, -138, -249, -103]}, "seebeck_coefficient_with_scattering_by_density_of_states_microvolt_per_K": {"300 K": [-443, -265, -96, -16], "600 K": [112, -183, -160, -41], "900 K": [92, 37, -170, -66]}, "seebeck_coefficient_by_axis_microvolt_per_K": {"a": {"300 K": [-506, -312, -136, -43], "600 K": [-332, -378, -218, -79], "900 K": [-251, -293, -265, -108]}, "c": {"300 K": [-474, -307, -131, -11], "600 K": [230, -115, -193, null], "900 K": [203, 159, -159, null]}}, "conductivity_over_relaxation_time_1e18_per_ohm_m_s": {"300 K": [0.071, 0.71, 6.9, 58], "600 K": [0.43, 0.79, 6.6, 57], "900 K": [1.9, 2.0, 6.5, 55]}, "conductivity_over_relaxation_time_by_axis_1e18_per_ohm_m_s": {"a": {"300 K": [0.089, 0.89, 8.7, 78], "600 K": [0.38, 0.95, 8.4, 76], "900 K": [1.6, 2.0, 8.3, 74]}, "c": {"300 K": [0.036, 0.35, 3.3, 19], "600 K": [0.54, 0.48, 3.0, null], "900 K": [2.4, 2.1, 2.8, null]}}, "undoped_seebeck_coefficient_microvolt_per_K": {"300 K": -15, "600 K": -40, "900 K": -49}, "undoped_seebeck_coefficient_with_scattering_by_density_of_states_microvolt_per_K": {"300 K": 288, "600 K": 150, "900 K": 97}, "undoped_seebeck_coefficient_by_axis_microvolt_per_K": {"a": {"300 K": -434, "600 K": -300, "900 K": -245}, "c": {"300 K": 424, "600 K": 259, "900 K": 207}}, "undoped_conductivity_over_relaxation_time_1e18_per_ohm_m_s": {"300 K": 0.0096, "600 K": 0.43, "900 K": 1.9}, "undoped_conductivity_over_relaxation_time_by_axis_1e18_per_ohm_m_s": {"a": {"300 K": 0.0074, "600 K": 0.34, "900 K": 1.6}, "c": {"300 K": 0.014, "600 K": 0.6, "900 K": 2.5}}, "undoped_carriers_of_each_sign_per_cm3": {"300 K": 6.5e+16, "600 K": 3.1e+18, "900 K": 1.5e+19}, "fermi_level_above_the_conduction_band_bottom_eV": {"300 K": [-0.09, -0.03, 0.06, 0.28], "600 K": [-0.16, -0.11, 0.03, 0.27], "900 K": [-0.18, -0.16, -0.03, 0.26]}, "conductivity_mass_in_electron_masses": {"300 K": [0.4, 0.4, 0.41, 0.49], "600 K": [0.42, 0.42, 0.43, 0.5], "900 K": [0.45, 0.45, 0.45, 0.51]}, "seebeck_mass_in_electron_masses": {"300 K": [1.1, 1.1, 1.1, 1.3], "600 K": [1.2, 1.2, 1.2, 1.3], "900 K": [1.2, 1.2, 1.2, 1.2]}, "highest_power_factor_over_relaxation_time_1e10_W_per_m_K2_s": {"300 K": 13, "600 K": 36, "900 K": 62}, "doping_at_that_power_factor_per_cm3": {"300 K": 1e+20, "600 K": 3e+20, "900 K": 5e+20}, "seebeck_coefficient_at_that_power_factor_microvolt_per_K": {"300 K": -128, "600 K": -131, "900 K": -140}, "gap_of_these_bands_eV": 0.29}, "structure": {"cell": {"a": 3.346, "c": 16.722}, "sites": [["Sc", "2a", 0, 0, 0], ["Al", "2c", "1/3", "2/3", 0.25], ["Al", "4f", "1/3", "2/3", 0.6295], ["C", "2d", "1/3", "2/3", 0.75], ["C", "4f", "1/3", "2/3", 0.0869]], "relaxed_in": "r²SCAN", "starting_structure": "a measured one from the Crystallography Open Database"}, "ground_state": {"method": "r²SCAN", "program": "dft", "energy_above_hull_meV_per_atom": 0, "magnetic_order": "none"}, "notes_on_the_results": {"notes": ["The undoped crystal's own electrons and holes change the coefficient by 10 μV/K or more up to 10¹⁹ per cm³ at 600 K and up to 10²⁰ at 900 K, and the second set's often at heavier doping and lower temperature too. Those values hang on the gap, and on giving electrons and holes the same relaxation time. r²SCAN usually makes a gap too narrow. HSE06 gives these bands a gap of 0.74 eV.", "The bands have a gap of 0.29 eV, against a gap of 0.29 eV without spin–orbit coupling.", "The sums count the calculated bands' states within 1.2 eV of the band edges, with BoltzTraP2's limit on the Fermi function's argument (fd._FD_XMAX) set to 60. For the second set, our script finds the mean squared velocity at each energy in bins of 0.005 meV, on up to eight randomly shifted k-meshes.", "BoltzTraP2 interpolated the bands from 231 k-points that symmetry leaves distinct, and misses further points near the edges by about 1 meV. The crystal's lattice planes lie up to 16.7 Å apart, so each k-point near a band edge was put on a line of 12 across the zone, at right angles to those planes. As a check, the sums were repeated with lines of half as many, and with a Fourier series that is smoother from one line to the next, and on a coarser mesh of the interpolated bands, each time with other random shifts. That changes the given tables of Seebeck coefficients and conductivities by 5% or less, with a coefficient's size taken as at least 86 μV/K and at most 500. Any that it changes by over 5%, or doesn't give, is null, as is an axis's coefficient wherever its conductivity is. So is any mass or power factor that rests on one, or itself changes by over 10%, or whose best doping isn't settled.", "The undoped values hang on the gap, and the coefficient above all on the assumption that electrons and holes have the same relaxation time. At 300, 600 and 900 K the two sets disagree even in its sign, so the bands alone don't settle it. At 300 K they hold only for a perfect crystal, since a real one's defects can outnumber so few carriers."]}, "run_times": {"this_property": ["r²SCAN+SOC single point with band energies, 3 runs (14 atoms, 162 k-points): from 7 s (bands at 42 k-points) to 17 s (bands at 82 k-points) on 16 vCPUs (AMD EPYC), summing to 37 s.", "r²SCAN+SOC single point with band energies (14 atoms, 162 k-points, bands at 121 k-points): 96 s on 4 vCPUs (Intel Xeon).", "BoltzTraP2, band interpolation and Boltzmann transport, 4 runs (14 atoms, 7 bands): from 17 s to 42 s (both of those: 231 irreducible k-points) on 4 vCPUs (AMD EPYC), summing to 1.7 min.", "Together these used 23 vCPU-minutes."]}}